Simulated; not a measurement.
{"step": "Al(CH3CH(CH2)CH3)2Cl* → Al(CH3CH(CH2)CH3)2* + Cl*", "abbreviations": {"CH3CH(CH2)CH3": "isobutyl, C4H9"}, "face": "Al₃Sc(111)", "about": "Part of a network of reactions for the thermal atomic layer deposition of Al3Sc on itself. The slab was cut from the crystal at rev-vdW-DF2's lattice (a = 4.094 Å), and is 7.3 Å thick, with its lowest 50% of atoms held and Al and Sc outermost. In rev-vdW-DF2 it had the lowest surface energy of 9 endings of 5 low-index faces that aren't polar, each in its smallest cell, at chemical potentials midway between those of the film's equilibria with its two neighbouring solids. In rev-vdW-DF2's tests of this slab with Cl, CO and an adatom, a finer k-mesh than the energies' moved an energy of adsorption by up to 0.03 eV (2.3%), a wider cell (where the site was the same) by 0.04 eV (2.8%), and more held layers by 0.11 eV (7.6%), where the percentages are of those energies' mean size.", "method": "Plane-wave PAW DFT in our DFT code. rev-vdW-DF2 made the structures and vibrations, from starts that learned potentials proposed, and r²SCAN+rVV10, optB88-vdW and RPBE are single points on those structures. optB88-vdW is close kin to rev-vdW-DF2, so their agreement shows little, and RPBE has no dispersion, so it binds large fragments too weakly. A star marks what is adsorbed. Each fragment is alone in its cell on a clean face, where a film that grows is crowded and rough. Energies are electronic, with no zero-point energy unless they say so. The slab is Al84Sc28, with its lowest 56 atoms held, in a cell of 2.03 nm² by 25 Å, with a dipole correction. Its k-mesh is 2×2 shifted for structures and 2×2 shifted for energies, which are extrapolated from a Gaussian smearing of 0.2 eV. Each energy had a search for lower electronic states. rev-vdW-DF2's also tested for a magnet, and the other methods have spin only where it found one. Wavenumbers are with the slab held still, so by the reduced mass the stretch of a bond to one of its atoms is too low, by up to about half where that atom is much the lighter. Reactants and products are each at their lowest found, and apart, from runs that aren't among those timed here. Free molecules and solids were relaxed in rev-vdW-DF2 too, in cells and meshes of their own, and each method has one cutoff for them and the slab. Atoms count as bonded within 1.22 times the sum of their covalent radii plus 0.1 Å, and hollows of different stacking aren't told apart.", "search": "The learned potential PET-MAD began 18 scans and 40 guesses with the bonds half made, and refined the lowest, which it also tried at 24 other places. Another learned potential climbed from 32 copies of the lowest tops. DFT tried 4 of the lowest paths, and a lower one may exist. Moves between sites and conformers are taken to be faster than the step. One calculator jumped between all these structures, which is the likely cause of any warning on its trajectory's energy.", "known_errors": ["Against 15 barriers of small molecules on Ru, Rh, Ir and NiAl, derived from measurements (three are those of functionals that match molecular beams, one of them RPBE), the mean absolute error was 0.41 eV (46% of the mean size) in rev-vdW-DF2, 0.50 (55%) in r²SCAN+rVV10, 0.35 (39%) in optB88-vdW and 0.16 (18%) in RPBE. On average rev-vdW-DF2 put the 7 from the gas 0.56 eV (77%) too low, the 5 splittings on the surface 0.29 eV (31%) too low and the 3 recombinations 0.28 eV (22%) too high. In rev-vdW-DF2, 29 differences between them of over 0.2 eV (0.87 on average) were 58% off, and 86% had the right sign. So rev-vdW-DF2 missed our pass mark (0.2 eV and 25%, with differences under 50% off and 85% right in sign). RPBE met it. Trends between faces are barely tested. No measured case had a halogen, a precursor or a large ligand, or was on Mo or a silicide.", "In all 26 whole reactions that were checked against tabulated enthalpies (of metal halides, carbonyls and RuO₄), all four methods put the way from the gaseous precursor to the film too far uphill, by a mean 1.6 to 1.9 eV a molecule (47% to 57% of the mean size). Their spread doesn't show this error, and how it's shared among the steps is unknown.", "A random 162 steps were searched again on PET-MAD alone, about three times as hard and from another seed. In rev-vdW-DF2 its top was over 0.1 eV lower (about 14% of a typical barrier) in 24, and that much higher in 11. Only 10 of the lower ones were converged saddles that lead to the products, and those were at most 0.5 eV lower.", "As a test of the program alone, VASP made r²SCAN+rVV10 single points on the same structures for 1099 steps of smaller fragments without spin. Its barriers differed from our DFT code's by a mean 0.004 eV (0.6% of their mean size), and by at most 0.03."], "outcome": "On the lowest proposed path DFT found no saddle, and its start relaxed straight to the products. The top is no stationary point: DFT relaxed it with its reacting coordinates held where PET-MAD's path was highest, and with springs on any other bond within the adsorbate that was about to part.", "top_above_the_reactants_eV": {"rev-vdW-DF2": 0.16, "r²SCAN+rVV10": 0.19, "optB88-vdW": 0.21, "RPBE": 0.23, "range": "0.07 eV, 35% of their mean size (0.05 eV without RPBE)"}, "top_above_the_free_molecule_eV": {"rev-vdW-DF2": -1.75, "r²SCAN+rVV10": -1.77, "optB88-vdW": -1.8, "RPBE": -0.06, "range": "1.74 eV, 129% of their mean size (0.05 eV without RPBE)", "signs": "agree"}, "reaction_energy_eV": {"rev-vdW-DF2": -0.08, "r²SCAN+rVV10": -0.09, "optB88-vdW": -0.05, "RPBE": -0.15, "range": "0.10 eV, of values near zero (0.04 eV without RPBE)", "signs": "agree"}, "rates": {"about": "By transition-state theory, at kT/h over the highest in free energy of the top and the two sides, with no tunnelling, diffusion or count of equivalent paths. Where two fragments meet, a constant is per site, and is to be multiplied by both coverages. The adsorbate's atoms vibrate harmonically on a rigid slab, with imaginary modes and those under 50 cm⁻¹ raised to that, which understates the entropy of what is loosely bound.", "°C": [200, 300, 400], "forward": {"rev-vdW-DF2_zero_point_change_to_the_top_eV": -0.01, "rev-vdW-DF2_prefactor_over_the_top_at_300_°C_per_s": "2.6e+12", "log10_rate_constant_per_s": {"rev-vdW-DF2": [10.8, 11.1, 11.3], "r²SCAN+rVV10": [10.5, 10.8, 11.1], "optB88-vdW": [10.3, 10.6, 10.9], "RPBE": [10.0, 10.5, 10.8], "range": [0.8, 0.6, 0.5], "range_without_RPBE": [0.5, 0.5, 0.4]}}, "backward": {"rev-vdW-DF2_zero_point_change_to_the_top_eV": -0.01, "rev-vdW-DF2_prefactor_over_the_top_at_300_°C_per_s": "7.6e+11", "log10_rate_constant_per_s": {"rev-vdW-DF2": [9.4, 9.8, 10.1], "r²SCAN+rVV10": [9.0, 9.5, 9.9], "optB88-vdW": [9.2, 9.6, 10.0], "RPBE": [7.9, 8.6, 9.1], "range": [1.5, 1.2, 1.0], "range_without_RPBE": [0.4, 0.3, 0.2]}}, "from_the_gas": {"about": "Of an ideal gas that is trapped at every collision, and then either leaves or takes this step, on 15 sites a nm².", "collisions_per_site_and_s_at_10_Pa": [6100.0, 5500.0, 5100.0], "log10_chance_per_collision": {"rev-vdW-DF2": [0.0, 0.0, 0.0], "r²SCAN+rVV10": [0.0, 0.0, 0.0], "optB88-vdW": [0.0, 0.0, 0.0], "RPBE": [-6.2, -6.2, -6.2], "range": [6.2, 6.2, 6.2], "range_without_RPBE": [0.0, 0.0, 0.0]}}}, "in_rev-vdW-DF2": {"apart": {"Al(CH3CH(CH2)CH3)2Cl*": "Al to 2 Al and 1 Sc; Cl to 1 Sc", "Al(CH3CH(CH2)CH3)2*": "Al to 2 Al and 1 Sc; C to 1 Sc; H to 1 Sc", "Cl*": "Cl to 1 Al and 1 Sc"}, "along_the_path": {"top": {"eV_against_the_top_on_the_structures_mesh": 0.0, "parting_Al1–Cl28_Å": 3.01, "bonded": "Al to 2 Al and 1 Sc; H to 1 Sc; Cl to 1 Al and 1 Sc"}, "after": {"eV_against_the_top_on_the_structures_mesh": -0.16, "parting_Al1–Cl28_Å": 3.99, "bonded": "Al to 2 Al and 1 Sc; C to 1 Sc; H to 1 Sc; Cl to 1 Al and 1 Sc"}}, "at_the_top": {"bonds_to_the_slab_Å": {"Al1–Al(s)": [2.68, 2.86], "Al1–Sc(s)": [2.91], "H4–Sc(s)": [2.27], "Cl28–Al(s)": [2.55], "Cl28–Sc(s)": [2.57]}, "own_bonds_Å": {"Al1–C2": 2.02, "C2–C5": 1.54, "C5–C7": 1.53, "C5–C11": 1.53, "Al1–C15": 1.99, "C15–C18": 1.54, "C18–C20": 1.53, "C18–C24": 1.53}, "bader_charge_e": -0.89, "bader_charges_e": {"Al1": 1.47, "C2": -0.71, "C5": 0.08, "C7": 0.02, "C11": 0.02, "C15": -0.66, "C18": 0.09, "C20": 0.03, "C24": -0.03, "Cl28": -0.8}, "work_function_eV": {"clean": 4.43, "with_it": 4.2}, "d_band_centre_of_the_bonded_atoms_when_clean_eV": 1.96, "largest_move_of_a_slab_atom_Å": 0.2, "wavenumbers_cm-1": "31 45 55 66 71 74 80 91 93 112 128 133 182 199 201 213 241 258 276 299 323 344 381 387 411 422 577 585 612 648 804 809 877 897 920 936 940 944 987 1005 1051 1060 1139 1141 1149 1170 1181 1184 1287 1288 1295 1300 1313 1347 1358 1362 1370 1383 1420 1427 1434 1440 1443 1447 1453 1466 2710 2779 2832 2835 2871 2888 2907 2912 2923 2926 2940 2968 2971 2984 2986 2992 3001 3005", "structure_Å": "Al1 0.00 0.00 2.16; C2 -1.93 -0.06 2.74; H3 -1.94 0.77 3.48; H4 -2.72 0.27 2.02; C5 -2.46 -1.34 3.43; H6 -2.43 -2.16 2.68; C7 -3.92 -1.16 3.85; H8 -4.33 -2.09 4.28; H9 -4.01 -0.36 4.60; H10 -4.56 -0.88 2.99; C11 -1.61 -1.77 4.62; H12 -0.58 -2.05 4.32; H13 -1.54 -0.97 5.37; H14 -2.05 -2.65 5.11; C15 1.32 0.28 3.62; H16 1.01 1.20 4.16; H17 1.12 -0.54 4.33; C18 2.83 0.34 3.33; H19 3.07 -0.39 2.54; C20 3.67 -0.04 4.56; H21 3.48 0.65 5.39; H22 4.75 0.00 4.33; H23 3.43 -1.06 4.89; C24 3.25 1.72 2.82; H25 4.30 1.73 2.47; H26 2.56 2.07 2.02; H27 3.17 2.49 3.61; Cl28 1.14 -2.78 2.01; Sc(s) -1.87 0.15 -0.07; Al(s) 0.25 -1.70 -0.13; Al(s) 0.87 1.11 -0.12; Sc(s) 2.46 -3.61 -0.04"}}, "notes": ["Whatever has over nine atoms other than H is in a wider cell than the rest. Each energy is taken against its own cell's clean slab.", "No barrier was sought between the gas and its adsorbed state."], "run_times": ["a search for a fragment's poses with the learned potential PET-MAD (140 atoms): 1,721 s on 16 vCPUs (Intel Xeon).", "a search for a step's saddles with the learned potential PET-MAD (140 atoms): 1,353 s on 16 vCPUs (AMD EPYC).", "rev-vdW-DF2 search for a saddle and its ends in our DFT code, with the learned potential PET-MAD choosing the steps, 2 runs (140 atoms): 267 to 3,050 s each on 16 vCPUs (AMD EPYC, Intel Xeon).", "rev-vdW-DF2 relaxation of a slab in our DFT code (112 atoms): 53 s on 16 vCPUs (AMD EPYC).", "rev-vdW-DF2 single point on a slab in our DFT code, with a search for lower electronic states, 3 runs (112 to 140 atoms): 30 to 327 s each on 16 vCPUs (AMD EPYC, Intel Xeon).", "r²SCAN+rVV10 single point on a slab in our DFT code, with a search for lower electronic states, 2 runs (112 to 140 atoms): 126 to 285 s each on 16 vCPUs (AMD EPYC, Intel Xeon).", "optB88-vdW single point on a slab in our DFT code, with a search for lower electronic states, 2 runs (112 to 140 atoms): 43 to 66 s each on 16 vCPUs (AMD EPYC).", "RPBE single point on a slab in our DFT code, with a search for lower electronic states, 2 runs (112 to 140 atoms): 31 to 72 s each on 16 vCPUs (AMD EPYC, Intel Xeon).", "searches for saddles and their ends with a learned potential, and not DFT (140 atoms): 34 s on one shared H100.", "rev-vdW-DF2 force constants of an adsorbate by finite differences in our DFT code, 5 runs (140 atoms): 609 to 1,681 s each on 16 vCPUs (AMD EPYC, Intel Xeon)."]}